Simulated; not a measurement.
{"formula": "Cs2LiGeBr5", "space_group": "Cmc2_1", "property": "band gap", "method": {"name": "HSE06, without phonons or spin–orbit coupling, but for the values that name the coupling", "program": "dft", "known_error": "In our tests on 31 oxides and halides of Zn, Cd, Ga, In, Ge, Sn or Sb, HSE06's gap was nearly always narrower than the measured one, by 0.55 eV on average."}, "notes": ["HSE06's band edges were sought on its k-mesh, at points where the ground state's bands lie at or near their edges, and where its own levels pointed to a narrower gap. So a place that symmetry doesn't fix is usually taken from those bands, and is only rough.", "Coordinates of k are in the reciprocal axes of the conventional cell."], "structure": {"cell": {"a": 4.322, "b": 20.305, "c": 14.147}, "sites": [["Cs", "4a", 0, 0.1009, 0], ["Cs", "4a", 0, 0.1314, 0.3887], ["Li", "4a", 0, 0.432, 0.2263], ["Ge", "4a", 0, 0.2136, 0.6708], ["Br", "4a", 0, 0.0632, 0.6329], ["Br", "4a", 0, 0.2758, 0.0415], ["Br", "4a", 0, 0.3093, 0.3054], ["Br", "4a", 0, 0.3397, 0.6908], ["Br", "4a", 0, 0.4985, 0.3699]], "relaxed_in": "r²SCAN+rVV10", "starting_structure": "a calculated one from the Alexandria database"}, "values": {"band_gap_eV": 3.33, "gap_type": "indirect", "valence_top_at": "near k = (0.29, 0.98, 0)", "conduction_bottom_at": "zone-boundary point k = (0, 1, 0)", "least_direct_gap_eV": 3.65, "least_direct_gap_at": "zone-boundary point k = (0, 1, 0)", "band_gap_with_spin_orbit_eV": 3.29}, "ground_state": {"method": "r²SCAN+rVV10", "program": "dft", "energy_above_hull_meV_per_atom": 46, "band_gap_eV": 2.76, "magnetic_order": "none"}, "notes_on_the_results": {"notes": ["The gap with spin–orbit coupling is HSE06's, less the 0.04 eV that the coupling takes from the gap in r²SCAN on this structure."]}, "run_times": {"this_property": ["HSE06 single point with band energies (18 atoms, 20 k-points, bands at 4 k-points): 34 s on 32 vCPUs (Intel Xeon).", "r²SCAN single point, 2 runs (18 atoms): 27 s (20 k-points) and 53 s (81 k-points) on 4 vCPUs (Intel Xeon).", "r²SCAN single point with band energies, 2 runs (18 atoms, 20 k-points): 11 s (bands at 19 k-points) and 23 s (bands at 28 k-points) on 16 vCPUs (Intel Xeon).", "r²SCAN single point with band energies, 2 runs (18 atoms, 20 k-points, bands at 10 k-points): 43 to 45 s each on 4 vCPUs (Intel Xeon).", "r²SCAN+SOC single point with band energies (18 atoms, 20 k-points, with a search for the band edges over many further k-points): 1.8 min on 16 vCPUs (Intel Xeon).", "Together these used 67 vCPU-minutes.", "Of these, the runs added for a study of the band edges with spin–orbit coupling (methods run: r²SCAN, r²SCAN+SOC) used 49 vCPU-minutes.", "A calculation may also rest on runs that weren't added for it."]}}